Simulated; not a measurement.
{"formula": "Ga2SbP", "space_group": "I-42d", "property": "Seebeck coefficient against doping and temperature", "of": {"carriers": "holes"}, "method": {"name": "Boltzmann equation at a constant relaxation time, on HSE06's bands with spin–orbit coupling, as our own script fitted them to its levels and r²SCAN's", "program": "The DFT code and BoltzTraP2 26.3.1"}, "notes": ["BoltzTraP2 interpolated the bands from 470 k-points that symmetry leaves distinct, and misses further points near the edges by about 2 meV.", "Each mass is that of one parabolic band with as many holes and the same conductivity or Seebeck coefficient.", "The values without an axis are for grains of all orientations side by side.", "While one sign of carrier conducts, the coefficient depends on how the relaxation time changes with energy, and not on its length. The second set of values has scattering in proportion to the density of states, which in doped crystals missed measurements by more, nearly always falling short, and sometimes had the wrong sign.", "Doping only moves the Fermi level in the static crystal's bands, which is crude at 10²¹ per cm³. Phonon drag and polarons are left out, and whether the crystal can be so doped or so heated isn't calculated.", "The remaining notes are on the crystal's structure and ground state.", "The gap in r²SCAN is typically 20 to 30% too narrow, by our tests.", "With spin–orbit coupling a gap in r²SCAN is usually too narrow, so it needn't be nearer the real one than the gap without."], "caution": "Some of these results are doubtful; see the notes after them.", "values": {"net_doping_per_cm3": [1e+18, 1e+19, 1e+20, 1e+21], "seebeck_coefficient_microvolt_per_K": {"300 K": [392, 217, 100, 37], "600 K": [535, 342, 177, 71], "900 K": [615, 418, 236, 102]}, "seebeck_coefficient_with_scattering_by_density_of_states_microvolt_per_K": {"300 K": [282, 118, 45, 14], "600 K": [418, 230, 93, 28], "900 K": [500, 306, 141, 43]}, "seebeck_coefficient_by_axis_microvolt_per_K": {"a": {"300 K": [410, 229, 99, 37], "600 K": [541, 347, 176, 71], "900 K": [616, 420, 236, 102]}, "c": {"300 K": [368, 198, 102, 36], "600 K": [525, 335, 178, 71], "900 K": [612, 416, 237, 103]}}, "conductivity_over_relaxation_time_1e18_per_ohm_m_s": {"300 K": [0.075, 0.7, 6.0, 50], "600 K": [0.063, 0.62, 5.8, 50], "900 K": [0.058, 0.58, 5.6, 49]}, "conductivity_over_relaxation_time_by_axis_1e18_per_ohm_m_s": {"a": {"300 K": [0.065, 0.64, 5.9, 48], "600 K": [0.06, 0.59, 5.7, 48], "900 K": [0.056, 0.56, 5.4, 47]}, "c": {"300 K": [0.095, 0.82, 6.2, 53], "600 K": [0.07, 0.68, 6.1, 53], "900 K": [0.062, 0.62, 5.9, 52]}}, "undoped_seebeck_coefficient_microvolt_per_K": {"900 K": -368}, "undoped_seebeck_coefficient_with_scattering_by_density_of_states_microvolt_per_K": {"900 K": 68}, "undoped_seebeck_coefficient_by_axis_microvolt_per_K": {"a": {"900 K": -426}, "c": {"900 K": -234}}, "undoped_conductivity_over_relaxation_time_1e18_per_ohm_m_s": {"900 K": 0.00085}, "undoped_conductivity_over_relaxation_time_by_axis_1e18_per_ohm_m_s": {"a": {"900 K": 0.00088}, "c": {"900 K": 0.00077}}, "undoped_carriers_of_each_sign_per_cm3": {"900 K": 5000000000000000.0}, "fermi_level_below_the_valence_band_top_eV": {"300 K": [-0.04, 0.03, 0.14, 0.41], "600 K": [-0.17, -0.04, 0.11, 0.4], "900 K": [-0.32, -0.14, 0.06, 0.38]}, "conductivity_mass_in_electron_masses": {"300 K": [0.38, 0.4, 0.47, 0.56], "600 K": [0.45, 0.45, 0.48, 0.57], "900 K": [0.49, 0.49, 0.51, 0.58]}, "seebeck_mass_in_electron_masses": {"300 K": [0.46, 0.52, 0.78, 1.2], "600 K": [0.69, 0.71, 0.84, 1.2], "900 K": [0.85, 0.86, 0.94, 1.2]}, "highest_power_factor_over_relaxation_time_1e10_W_per_m_K2_s": {"300 K": 6.7, "600 K": 25, "900 K": 51}, "doping_at_that_power_factor_per_cm3": {"300 K": 1e+21, "600 K": 1e+21, "900 K": 1e+21}, "seebeck_coefficient_at_that_power_factor_microvolt_per_K": {"300 K": 37, "600 K": 71, "900 K": 102}, "with_a_coefficient_of_at_least_100_microvolt_per_K": {"highest_power_factor_over_relaxation_time_1e10_W_per_m_K2_s": {"300 K": 6.0, "600 K": 23}, "doping_at_that_power_factor_per_cm3": {"300 K": 1e+20, "600 K": 4e+20}, "seebeck_coefficient_at_that_power_factor_microvolt_per_K": {"300 K": 100, "600 K": 101}}, "gap_of_these_bands_eV": 1.53}, "structure": {"cell": {"a": 5.795, "c": 11.494}, "sites": [["Ga", "8d", 0.2872, 0.25, 0.125], ["Sb", "4a", 0, 0, 0], ["P", "4b", 0, 0, 0.5]], "relaxed_in": "r²SCAN", "starting_structure": "a calculated one from the Alexandria database"}, "ground_state": {"method": "r²SCAN", "program": "dft", "energy_above_hull_meV_per_atom": 37, "magnetic_order": "none"}, "notes_on_the_results": {"notes": ["The bands are r²SCAN's, corrected by a fit to HSE06's own levels at 53 k-points. Near the edges the fit misses a point that is left out of it by about 6 meV, on average.", "The bands have a gap of 1.53 eV, against a gap of 1.13 eV in r²SCAN with spin–orbit coupling.", "Within 0.3 eV of their top, the valence bands have maxima at Γ (one valley) and at Γ (one valley, 0.08 eV lower).", "The undoped values hang on the gap, and the coefficient above all on the assumption that electrons and holes have the same relaxation time. At 900 K the two sets disagree even in its sign, so the bands alone don't settle it. At 900 K they hold only for a perfect crystal, since a real one's defects can outnumber so few carriers. At 300 and 600 K the gap is too wide for the sums to give them.", "The highest power factor is sought among the dopings of 10¹⁷ to 10²¹ per cm³ that give the coefficient the carriers' own sign, and leave the Fermi level within 0.5 eV of the gap. At 300, 600 and 900 K it is still rising at one of those limits. At 300 and 600 K its coefficient is under 100 μV/K in size, so the carriers' own conduction of heat would leave a poor thermoelectric."], "on_the_method": {"known_error": "In our only tests with gaps over 1 eV in r²SCAN, on three oxides and TiCoSb, whose gaps reach 2.2 eV, it fell short of all 14 measured coefficients, typically by a third."}}, "run_times": {"this_property": ["r²SCAN+SOC single point with band energies, 6 runs (8 atoms, 75 k-points): from 15 s (bands at 25 k-points) to 44 s (bands at 137 k-points) on 16 vCPUs, summing to 2.9 min.", "r²SCAN+SOC single point with band energies (8 atoms, 75 k-points, bands at 5 k-points): 23 s on 4 vCPUs (AMD EPYC).", "Gaussian-process model of a hybrid's correction to the bands, 3 runs: 2 to 3 s each on 4 vCPUs (AMD EPYC), summing to 8 s.", "HSE06+SOC single point with band energies, 2 runs (8 atoms, 16 k-points, light settings): 3.0 min (bands at 20 k-points) and 4.1 min (bands at 28 k-points) on 16 vCPUs (AMD EPYC).", "BoltzTraP2, band interpolation and Boltzmann transport (8 atoms, 18 bands, 470 irreducible k-points): 18 s on 4 vCPUs (AMD EPYC).", "BoltzTraP2, band interpolation and search for valleys (8 atoms, 18 bands, 470 irreducible k-points): 17 s on 4 vCPUs (AMD EPYC).", "Together these used 2.7 vCPU-hours."]}}